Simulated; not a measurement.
{"formula": "SrCuMn2Se4", "space_group": "Cmcm", "property": "electric field gradients and quadrupole couplings", "method": {"name": "r²SCAN", "program": "dft", "known_error": "In our tests on 74 crystals, none a known magnet or with a U, 83 quadrupole couplings lay typically 10% from the measured ones, but small ones can be far off, and in four salts with nearly degenerate d orbitals Fe's Mössbauer splittings were mostly 1.6 to 3 times too large."}, "notes": ["The gradients are for atoms at rest. Vzz is the tensor's principal value of largest size. A coupling is the size of eQVzz/h, for the isotope's tabulated quadrupole moment Q (Stone, IAEA, INDC(NDS)-0833, 2021). A site's number counts its element's sites in the structure's order.", "The gradients are those of the magnetic state, whose order, uneven filling of the orbitals or slight distortion can give a site a gradient or an asymmetry that the structure's symmetry forbids. Where it makes a site's atoms differ, the largest is given. An NQR line leaves out the hyperfine field of that order, which would split it.", "The remaining notes are on the crystal's structure and ground state.", "Without a U, r²SCAN can turn an insulating sulfide or selenide with moments into a metal, as r²SCAN did GaV₄S₈ in our tests, though most such metals had no gap in HSE06 either.", "r²SCAN can give a metal moments that are too large, or that the real one lacks, and can choose the wrong order."], "caution": "Some of these results are doubtful; see the notes after them.", "structure": {"cell": {"a": 3.956, "b": 12.991, "c": 13.566}, "sites": [["Sr", "4c", 0, 0.1239, 0.25], ["Cu", "4c", 0, 0.846, 0.25], ["Mn", "8f", 0, 0.3703, 0.0624], ["Se", "4a", 0, 0, 0], ["Se", "4c", 0, 0.4457, 0.25], ["Se", "8f", 0, 0.2647, 0.6068]], "relaxed_in": "r²SCAN", "starting_structure": "a calculated one from the Alexandria database"}, "values": {"sites": {"Sr": {"Vzz_1e21_V_per_m2": -2.22, "asymmetry": 0.83, "isotope": "87Sr", "quadrupole_coupling_size_MHz": 16.3, "highest_NQR_line_MHz": 2.56}, "Cu": {"Vzz_1e21_V_per_m2": -2.66, "asymmetry": 0.92, "Vzz_axis": "along a", "isotope": "63Cu", "quadrupole_coupling_size_MHz": 14.1, "highest_NQR_line_MHz": 8.0}, "Mn": {"Vzz_1e21_V_per_m2": 0.51, "asymmetry": 0.1, "isotope": "55Mn", "quadrupole_coupling_size_MHz": 4.04, "highest_NQR_line_MHz": 1.21}, "Se1": {"Vzz_1e21_V_per_m2": -19.3, "asymmetry": 0.29}, "Se2": {"Vzz_1e21_V_per_m2": 6.36, "asymmetry": 0.54}, "Se3": {"Vzz_1e21_V_per_m2": 11.5, "asymmetry": 0.41}}}, "ground_state": {"method": "r²SCAN", "program": "dft", "energy_above_hull_meV_per_atom": 82, "magnetic_order": "ferromagnetic"}, "notes_on_the_results": {"notes": ["By Löwdin's projections, Cu's d orbitals hold 9.76 electrons, and dxy + dx²−y² − (dxz + dyz)/2 − dz² is −0.02, with z along the axis of Vzz. These counts move charge from anions to cations, so they compare only between sites with like neighbours, and to about 0.03 electron. A positive imbalance makes Vzz more positive, but uneven p orbitals, which aren't counted, often outweigh it.", "At Sr, Mn, Se1, Se2 and Se3, a coarser mesh of k-points may change the gradient by up to a quarter, or by 0.04 × 10²¹ V/m² where it is small.", "Where the asymmetry is near 1, Vzz's sign and axis say little."]}, "run_times": {"this_property": ["r²SCAN single point with electric field gradients, 2 runs (16 atoms, spin-polarised): 71 s (324 k-points) and 2.2 min (576 k-points) on 16 vCPUs (AMD EPYC).", "r²SCAN single point (16 atoms, 324 k-points, spin-polarised): 1.7 min on 16 vCPUs (AMD EPYC).", "Together these used 80 vCPU-minutes."]}}